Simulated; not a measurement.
{"material": "amorphous Mg₀.₇Hf₀.₃O₀.₉₅N₀.₂₄ on Si", "family": "amorphous insulators on silicon, germanium and other cubic channels", "design": {"channel": "Si", "host": "Mg", "guest": "Hf", "share": 0.3, "nitrogen": 0.2}, "what": "one cell of amorphous Mg₀.₇Hf₀.₃O₀.₉₅N₀.₂₄", "formula": "Hf17Mg40N14O53", "method": "Quenched from the melt with the learned potential PET-MAD, which also gave the vibrations, and relaxed with its cell in r²SCAN (our DFT code). The gap with vibrations is from one snapshot, so its difference from the gap at rest is noisy. A gap is at Γ. It passes over one filled level for every 20 anions, and up to as many empty ones that are spread over fewer than ten atoms. The optical permittivity is from r²SCAN in VASP.", "check_against_measurements": {"summary": "This method failed its check, against internal photoemission from one group on 12 channels and photoemission from seven groups on silicon. Between channels, a change in the insulator's conduction edge over the channel's valence edge was 0.68 eV off (root mean square), where 0.5 was allowed and predicting no change gives 0.70. A change of insulator was 0.69 eV off for electrons, against 0.64, and 0.87 for holes, against 0.92. Without silica, both were about twice as far off as predicting no change. Against internal photoemission, the conduction edges of insulators other than silica lay 0.5 eV too low on silicon, on average, and 0.5 eV too high on germanium. Barriers for holes were 0.7 eV too high on average, and Al₂O₃'s and HfO₂'s on silicon 0.9 to 2.3 eV too high. Nine of the alloy channels weren't compared, SiGe among them. The channel's gap, which the barrier for electrons subtracts, is unchecked, as are the density, the permittivity and the bonds.", "properties": {}}, "caveats": ["By our own rule, a cell is partly crystallised if its cations' strongest Bragg peak is over half a perfect crystal's. Glassy ones have 0.15 to 0.4 of it, and some lie between.", "The hybrid's gaps of these glasses can miss those of real films by about 2 eV either way. Silica's is 9.9 eV against a measured 8.9 (Afanas'ev and Stesmans, 2000)."], "quench_ps": 13.8, "partly_crystallised": false, "density_g_cm3": 5.458, "optical_permittivity_zz": 3.648, "gap_ev": {"r2scan": 2.931, "hse06": 3.694, "dielectric_dependent_pbe0": 4.604, "dielectric_dependent_pbe0_with_vibrations": 4.385}, "cations": {"Hf": {"anions_around": 5.706, "median_bond_angstrom": 2.105}, "Mg": {"anions_around": 4.625, "median_bond_angstrom": 2.051}}, "largest_force_left_ev_angstrom": 0.043, "structure_from_learned_potential": {"lattice_angstrom": [[11.542, 0.0, 0.0], [0.0, 11.542, 0.0], [0.0, 0.0, 11.542]], "sites_fractional": [["Hf", 0.6655, 0.4171, 0.141], ["Mg", 0.2305, 0.5247, 0.6103], ["O", 0.8033, 0.8318, 0.2003], ["Hf", 0.2487, 0.5365, 0.3416], ["N", 0.5677, 0.4593, 0.2758], ["O", 0.4916, 0.0144, 0.4948], ["O", 0.3501, 0.5727, 0.4835], ["Mg", 0.5316, 0.6063, 0.651], ["Mg", 0.4736, 0.3206, 0.339], ["O", 0.2645, 0.7595, 0.1019], ["Mg", 0.6472, 0.0975, 0.5107], ["O", 0.8212, 0.1139, 0.5404], ["Hf", 0.3141, 0.7163, 0.7724], ["N", 0.636, 0.228, 0.6542], ["N", 0.986, 0.3313, 0.327], ["N", 0.1363, 0.0426, 0.9575], ["Mg", 0.4096, 0.4668, 0.1559], ["Mg", 0.4385, 0.3941, 0.6616], ["N", 0.2985, 0.8855, 0.7838], ["Mg", 0.3455, 0.7679, 0.2649], ["O", 0.2357, 0.2765, 0.8549], ["O", 0.0552, 0.8794, 0.195], ["O", 0.4233, 0.9216, 0.2485], ["O", 0.4643, 0.1757, 0.2262], ["Mg", 0.5667, 0.8017, 0.7904], ["Mg", 0.1781, 0.0814, 0.5382], ["O", 0.6174, 0.0421, 0.1078], ["O", 0.1344, 0.5418, 0.2046], ["Hf", 0.634, 0.1431, 0.2536], ["O", 0.0352, 0.0253, 0.4726], ["O", 0.8458, 0.8546, 0.4714], ["Hf", 0.81, 0.8958, 0.8158], ["Mg", 0.5453, 0.893, 0.3743], ["Mg", 0.4112, 0.9276, 0.6263], ["O", 0.9838, 0.255, 0.0823], ["Mg", 0.2074, 0.4626, 0.8584], ["O", 0.3912, 0.6051, 0.2522], ["O", 0.5971, 0.7647, 0.0791], ["Mg", 0.6379, 0.3608, 0.8073], ["Mg", 0.6983, 0.901, 0.0825], ["O", 0.2009, 0.7189, 0.3494], ["O", 0.0137, 0.6871, 0.078], ["Mg", 0.8517, 0.2322, 0.9719], ["Hf", 0.8094, 0.6914, 0.4743], ["O", 0.8529, 0.3396, 0.5268], ["Hf", 0.9698, 0.4574, 0.4473], ["O", 0.4138, 0.0803, 0.7105], ["Mg", 0.161, 0.271, 0.697], ["O", 0.3645, 0.5394, 0.7262], ["Mg", 0.8249, 0.9414, 0.3261], ["N", 0.4492, 0.1381, 0.9455], ["O", 0.607, 0.2353, 0.4061], ["Mg", 0.0939, 0.3789, 0.1615], ["Mg", 0.1634, 0.8893, 0.6658], ["O", 0.3141, 0.3074, 0.5998], ["Hf", 0.8079, 0.2172, 0.7006], ["O", 0.6433, 0.952, 0.7886], ["O", 0.2322, 0.2681, 0.0877], ["O", 0.8648, 0.0474, 0.7402], ["Hf", 0.9498, 0.1922, 0.4488], ["Hf", 0.1066, 0.2174, 0.9668], ["Mg", 0.4538, 0.5248, 0.8779], ["O", 0.2663, 0.9245, 0.5224], ["Mg", 0.4469, 0.0369, 0.1121], ["O", 0.9252, 0.6066, 0.3647], ["Mg", 0.2234, 0.3103, 0.455], ["Hf", 0.1948, 0.9365, 0.0912], ["O", 0.4663, 0.3527, 0.8224], ["O", 0.711, 0.2125, 0.8772], ["Mg", 0.9162, 0.9626, 0.5826], ["O", 0.9225, 0.5835, 0.838], ["N", 0.3199, 0.4962, 0.9993], ["O", 0.6948, 0.6574, 0.6017], ["O", 0.838, 0.9211, 0.9789], ["N", 0.9786, 0.8468, 0.7271], ["O", 0.1652, 0.0741, 0.7091], ["N", 0.7345, 0.2498, 0.1446], ["O", 0.4609, 0.7622, 0.6622], ["O", 0.1673, 0.6516, 0.8675], ["O", 0.4518, 0.759, 0.4102], ["Mg", 0.9313, 0.833, 0.0899], ["Mg", 0.0548, 0.6996, 0.2554], ["O", 0.4596, 0.7045, 0.8922], ["Mg", 0.2883, 0.2054, 0.2399], ["Mg", 0.9738, 0.4139, 0.8098], ["Mg", 0.4106, 0.1631, 0.5632], ["O", 0.0691, 0.4581, 0.9862], ["O", 0.7311, 0.7381, 0.8309], ["O", 0.5491, 0.4727, 0.5362], ["Mg", 0.6689, 0.3477, 0.5196], ["Mg", 0.0668, 0.0048, 0.3056], ["O", 0.5277, 0.3655, 0.0478], ["O", 0.2163, 0.0447, 0.2257], ["O", 0.1392, 0.472, 0.4712], ["O", 0.6739, 0.0058, 0.3523], ["O", 0.9125, 0.0907, 0.2982], ["Mg", 0.025, 0.0534, 0.8043], ["O", 0.6733, 0.6755, 0.3628], ["Mg", 0.9204, 0.5643, 0.0104], ["Mg", 0.8931, 0.2351, 0.2135], ["Hf", 0.0358, 0.6771, 0.7244], ["Mg", 0.6097, 0.1876, 0.0114], ["O", 0.1147, 0.4469, 0.7188], ["N", 0.7546, 0.5543, 0.0765], ["Mg", 0.3442, 0.0014, 0.3797], ["N", 0.6169, 0.5378, 0.8085], ["Hf", 0.3062, 0.043, 0.85], ["O", 0.9174, 0.6025, 0.5997], ["Hf", 0.1822, 0.6088, 0.0422], ["Hf", 0.5136, 0.5891, 0.3916], ["Mg", 0.4302, 0.7893, 0.0335], ["Hf", 0.7709, 0.5779, 0.7413], ["N", 0.1878, 0.7043, 0.639], ["N", 0.9784, 0.2339, 0.8364], ["O", 0.2916, 0.1534, 0.4262], ["O", 0.3506, 0.9433, 0.0112], ["O", 0.8075, 0.3966, 0.7496], ["Hf", 0.3795, 0.2966, 0.962], ["N", 0.3082, 0.3736, 0.3025], ["Mg", 0.5648, 0.1121, 0.7859], ["O", 0.0872, 0.239, 0.5424], ["Mg", 0.6501, 0.6466, 0.9598], ["Mg", 0.7119, 0.6865, 0.1941], ["Mg", 0.2917, 0.7476, 0.496]]}, "structure_after_r2scan": {"lattice_angstrom": [[11.41, 0.091, 0.132], [0.091, 11.557, 0.05], [0.132, 0.05, 11.657]], "sites_fractional": [["Hf", 0.6657, 0.4149, 0.141], ["Mg", 0.2342, 0.5229, 0.6089], ["O", 0.8004, 0.8297, 0.1971], ["Hf", 0.2462, 0.5382, 0.3411], ["N", 0.5705, 0.4581, 0.2786], ["O", 0.4953, 0.0093, 0.4965], ["O", 0.3478, 0.5707, 0.4804], ["Mg", 0.5327, 0.6048, 0.6517], ["Mg", 0.4719, 0.3195, 0.337], ["O", 0.2613, 0.76, 0.1025], ["Mg", 0.6501, 0.0923, 0.5089], ["O", 0.8209, 0.1122, 0.542], ["Hf", 0.3143, 0.7164, 0.7716], ["N", 0.6333, 0.2306, 0.6558], ["N", 0.9906, 0.3291, 0.3279], ["N", 0.1346, 0.0444, 0.9589], ["Mg", 0.4064, 0.4666, 0.1556], ["Mg", 0.4428, 0.3899, 0.6639], ["N", 0.2967, 0.8855, 0.7837], ["Mg", 0.3445, 0.7693, 0.2652], ["O", 0.2362, 0.2814, 0.8564], ["O", 0.0511, 0.8813, 0.1962], ["O", 0.4271, 0.9216, 0.2508], ["O", 0.4633, 0.1764, 0.225], ["Mg", 0.5689, 0.8007, 0.7883], ["Mg", 0.1797, 0.0832, 0.5415], ["O", 0.6184, 0.0413, 0.1086], ["O", 0.1346, 0.5447, 0.2041], ["Hf", 0.6327, 0.1385, 0.2534], ["O", 0.0395, 0.0264, 0.4745], ["O", 0.8505, 0.8533, 0.4667], ["Hf", 0.8111, 0.8968, 0.8147], ["Mg", 0.5517, 0.8833, 0.3736], ["Mg", 0.4114, 0.9262, 0.6271], ["O", 0.9828, 0.26, 0.0842], ["Mg", 0.2058, 0.4647, 0.8583], ["O", 0.3924, 0.6054, 0.2519], ["O", 0.5951, 0.7629, 0.0768], ["Mg", 0.639, 0.363, 0.8101], ["Mg", 0.696, 0.898, 0.08], ["O", 0.1959, 0.7208, 0.3493], ["O", 0.0111, 0.689, 0.076], ["Mg", 0.8505, 0.2344, 0.976], ["Hf", 0.8091, 0.6922, 0.4728], ["O", 0.8496, 0.3379, 0.5232], ["Hf", 0.9678, 0.4555, 0.447], ["O", 0.4129, 0.0807, 0.7093], ["Mg", 0.1626, 0.2721, 0.6984], ["O", 0.3678, 0.5396, 0.7248], ["Mg", 0.8287, 0.9376, 0.3202], ["N", 0.45, 0.1375, 0.9453], ["O", 0.6024, 0.23, 0.4075], ["Mg", 0.0954, 0.3812, 0.1622], ["Mg", 0.1613, 0.8903, 0.668], ["O", 0.3165, 0.3098, 0.5985], ["Hf", 0.8054, 0.2182, 0.7004], ["O", 0.6428, 0.9525, 0.7839], ["O", 0.2325, 0.2683, 0.0885], ["O", 0.8658, 0.0507, 0.7425], ["Hf", 0.9513, 0.1911, 0.4497], ["Hf", 0.1061, 0.2211, 0.9686], ["Mg", 0.4531, 0.5254, 0.8773], ["O", 0.2665, 0.925, 0.5253], ["Mg", 0.4455, 0.0358, 0.1136], ["O", 0.9211, 0.6023, 0.3624], ["Mg", 0.2235, 0.3112, 0.4561], ["Hf", 0.1929, 0.9398, 0.0917], ["O", 0.467, 0.3551, 0.8251], ["O", 0.7122, 0.2167, 0.8792], ["Mg", 0.9161, 0.9603, 0.5804], ["O", 0.9218, 0.5809, 0.8367], ["N", 0.3202, 0.4967, 0.9991], ["O", 0.6952, 0.6588, 0.6015], ["O", 0.8381, 0.9216, 0.9759], ["N", 0.9752, 0.844, 0.722], ["O", 0.1652, 0.077, 0.7117], ["N", 0.7352, 0.2466, 0.1457], ["O", 0.4642, 0.7619, 0.6631], ["O", 0.1662, 0.6516, 0.8665], ["O", 0.4462, 0.7582, 0.4105], ["Mg", 0.9313, 0.8361, 0.0879], ["Mg", 0.0526, 0.7011, 0.2526], ["O", 0.4584, 0.7046, 0.8916], ["Mg", 0.2864, 0.206, 0.241], ["Mg", 0.9718, 0.4128, 0.8075], ["Mg", 0.4158, 0.1637, 0.5623], ["O", 0.0705, 0.4604, 0.9888], ["O", 0.7332, 0.7385, 0.8308], ["O", 0.5515, 0.4743, 0.5365], ["Mg", 0.6671, 0.3442, 0.516], ["Mg", 0.0701, 0.0016, 0.3099], ["O", 0.5269, 0.3647, 0.0508], ["O", 0.2156, 0.0464, 0.2234], ["O", 0.1373, 0.4729, 0.4722], ["O", 0.6763, 0.0024, 0.351], ["O", 0.9147, 0.0894, 0.3016], ["Mg", 0.0234, 0.0608, 0.8085], ["O", 0.67, 0.6832, 0.3637], ["Mg", 0.9217, 0.5655, 0.0084], ["Mg", 0.8949, 0.234, 0.217], ["Hf", 0.0359, 0.6744, 0.7218], ["Mg", 0.6087, 0.1862, 0.0127], ["O", 0.1161, 0.4488, 0.7193], ["N", 0.7533, 0.5519, 0.0753], ["Mg", 0.3519, 0.0006, 0.3858], ["N", 0.618, 0.5392, 0.809], ["Hf", 0.3054, 0.0409, 0.8492], ["O", 0.9204, 0.6027, 0.5968], ["Hf", 0.1821, 0.6106, 0.0408], ["Hf", 0.5124, 0.5884, 0.3925], ["Mg", 0.4279, 0.7875, 0.0318], ["Hf", 0.7721, 0.5787, 0.7389], ["N", 0.1903, 0.7038, 0.6392], ["N", 0.9791, 0.2368, 0.8403], ["O", 0.2948, 0.1536, 0.4281], ["O", 0.3513, 0.9431, 0.012], ["O", 0.8086, 0.3969, 0.7449], ["Hf", 0.3786, 0.2968, 0.9637], ["N", 0.3059, 0.3745, 0.3008], ["Mg", 0.5617, 0.1138, 0.7867], ["O", 0.0855, 0.24, 0.5458], ["Mg", 0.6502, 0.6459, 0.9586], ["Mg", 0.7106, 0.6842, 0.1933], ["Mg", 0.2862, 0.7491, 0.4937]]}, "run_times": ["r²SCAN and HSE06 on the channel's crystal in our DFT code (8 atoms): 26 s on 16 vCPUs (Intel Xeon).", "melt, quench and vibrations of the glass with PET-MAD, 6 runs (124 atoms): 1,098 to 3,305 s each on 4 vCPUs (AMD EPYC, Intel Xeon).", "r²SCAN relaxation of the glass in our DFT code, 6 runs (124 atoms): 151 to 532 s each on 16 vCPUs (AMD EPYC, Intel Xeon).", "levels of the glass in our DFT code, once with HSE06 and twice with dielectric-dependent PBE0, 6 runs (124 atoms): 414 to 1,135 s each on 16 vCPUs (AMD EPYC, Intel Xeon).", "melt and quench of the insulator on the channel with PET-MAD, 10 runs (240 atoms): 863 to 1,317 s each on 16 vCPUs (AMD EPYC, Intel Xeon).", "r²SCAN relaxation of the stack in our DFT code, 10 runs (240 atoms): 145 to 435 s each on 16 vCPUs (AMD EPYC, Intel Xeon)."]}